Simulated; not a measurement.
{"formula": "C28H40O2", "space_group": "P-1", "property": "spin–orbit splittings at the band edges", "method": {"name": "r²SCAN with spin–orbit coupling", "program": "dft", "known_error": "In our tests on 11 semiconductors with no atom heavier than tellurium, r²SCAN's split-off energies were typically 5% under the measured ones (in Carrier and Wei, arXiv:cond-mat/0403409), while its gaps are usually too narrow, and its spin splittings have had only one test against measurement (Sakano et al., arXiv:1205.3005)."}, "notes": ["The bands, and so the gap, were made self-consistent with spin–orbit coupling, with no atom moved.", "The crystal has an inversion, which with time reversal keeps every level twofold, so no band's spins are split.", "Coordinates of k are in the reciprocal axes of the conventional cell."], "caution": "The crystal's structure or ground state is in some doubt; see the notes after the results.", "values": {"r²SCAN_gap_without_the_coupling_eV": 1.43, "r²SCAN_gap_with_the_coupling_eV": 1.43, "valence_top_at": "zone-boundary point k = (0, 0.5, 0)", "conduction_bottom_at": "near k = (0.5, −0.04, 0.46)", "valence_spin_splitting_meV": 0, "valence_spin_splitting_coefficient_α_eV_Å": 0, "conduction_spin_splitting_meV": 0, "conduction_spin_splitting_coefficient_α_eV_Å": 0}, "structure": {"cell": {"a": 5.952, "b": 10.063, "c": 10.193, "alpha": 81.27, "beta": 76.71, "gamma": 79.46}, "sites": [["C", "2i", -0.0076, 0.2856, 0.3052], ["C", "2i", 0.0074, 0.3807, 0.4053], ["C", "2i", 0.0575, 0.2002, 0.7821], ["C", "2i", 0.0621, 0.139, 0.3676], ["C", "2i", 0.149, 0.3159, 0.1668], ["C", "2i", 0.1552, 0.233, 0.0574], ["C", "2i", 0.2632, 0.6934, 0.7102], ["C", "2i", 0.2808, 0.4172, 0.14], ["C", "2i", 0.3067, 0.1844, 0.8077], ["C", "2i", 0.3056, 0.265, 0.9229], ["C", "2i", 0.3979, 0.0328, 0.8426], ["C", "2i", 0.4372, 0.3655, 0.9065], ["C", "2i", 0.4321, 0.4473, 0.0113], ["C", "2i", 0.4642, 0.2345, 0.6751], ["H", "2i", 0.0124, 0.6922, 0.2389], ["H", "2i", 0.0551, 0.879, 0.534], ["H", "2i", 0.048, 0.5128, 0.6295], ["H", "2i", 0.0596, 0.8454, 0.1315], ["H", "2i", 0.0637, 0.15, 0.6931], ["H", "2i", 0.0497, 0.065, 0.303], ["H", "2i", 0.1088, 0.6445, 0.4978], ["H", "2i", 0.1838, 0.37, 0.4241], ["H", "2i", 0.2407, 0.1235, 0.3842], ["H", "2i", 0.2881, 0.7587, 0.7798], ["H", "2i", 0.2884, -0.0113, 0.9332], ["H", "2i", 0.2744, 0.4772, 0.2203], ["H", "2i", 0.3165, 0.5875, 0.7481], ["H", "2i", 0.3758, 0.7156, 0.6111], ["H", "2i", 0.3957, -0.0222, 0.7584], ["H", "2i", 0.4086, 0.3415, 0.6408], ["H", "2i", 0.3533, 0.7786, 0.3159], ["H", "2i", 0.4561, 0.1741, 0.5964], ["H", "2i", 0.4224, 0.9804, 0.1437], ["H", "2i", 0.4495, 0.6143, 0.1909], ["O", "2i", 0.039, 0.1395, 0.0781]], "relaxed_in": "r²SCAN+rVV10", "starting_structure": "a measured one from the Crystallography Open Database"}, "ground_state": {"method": "r²SCAN+rVV10", "program": "dft", "energy_above_hull_meV_per_atom": 113, "magnetic_order": "none"}, "notes_on_the_results": {"notes": ["Without the coupling, the valence edge at the zone-boundary point k = (0, 0.5, 0) has three levels within 172 meV. With it, the second pair of levels there lies 128 meV lower than the first, and the third 173 meV lower. The closest fit to one threefold level has a split-off energy of 11 meV. That doesn't count as a value, since unrelated levels can fit so small an energy by chance.", "Without the coupling, the conduction edge isn't a threefold level that lies clear of the other bands, so it gets no split-off energy.", "The remaining notes are on the crystal's structure and ground state.", "Its volume ends 9% smaller than in the measured structure from which it began. The calculation leaves out thermal and zero-point expansion.", "In our tests on crystals of molecules, so narrow a gap in r²SCAN+rVV10 was typically 25 to 40% narrower than HSE06's, which may itself be too narrow."]}, "run_times": {"this_property": ["r²SCAN single point, 2 runs (70 atoms): 5 s (20 k-points) and 15 s (72 k-points) on 16 vCPUs (AMD EPYC).", "r²SCAN single point with band energies, 2 runs (70 atoms, 20 k-points): 12 s (bands at 52 k-points) and 36 s (bands at 30 k-points) on 16 vCPUs.", "r²SCAN+SOC single point with band energies (70 atoms, 20 k-points, with a search for the band edges over many further k-points): 26 s on 16 vCPUs (AMD EPYC).", "Together these used 25 vCPU-minutes."]}}